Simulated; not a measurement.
{"formula": "Ta2VO6", "space_group": "P-31m", "property": "dielectric response", "method": {"name": "r²SCAN+U (U = 1 eV on V) finite displacements for the vibrations and the Born charges, by forces and Berry phases, and HSE06 perturbation theory for the electronic permittivity, at 0 K, in its magnetic order", "program": "dft", "known_error": "In our tests of this method on magnetic insulators in which HSE06 gave a value, most of them with a U, the electronic permittivity was typically 5% from the measured one (12 crystals, whose mean errors reached 10%), and the static one typically 7% (15, many measured at room temperature, whose mean errors reached 21%)."}, "notes": ["Perturbation theory here doesn't take r²SCAN with spin, so the electronic permittivity is HSE06's, on the same structure.", "The indices and the reflectance, at normal incidence, hold well below the gap and above the vibrations, and the polarisability is by Clausius and Mossotti's relation. A single permittivity is a mean over directions, and the single index and the reflectance follow from the mean electronic permittivity. The principal indices are listed lowest first, and the birefringence is their spread.", "Tensors have x along a and y in the plane of a and b, and a Born tensor is that of the atom at its site's listed position, with a row for each direction of the field.", "The listed frequencies are harmonic, at Γ and transverse, with each degenerate set given once, and a negative one is imaginary. Stability away from Γ wasn't calculated.", "The values leave out spin–orbit coupling.", "The remaining notes are on the crystal's structure and ground state.", "In our tests on oxides, the gap in r²SCAN with a U missed measured ones by 0.5 eV on average, and was about as often too wide as too narrow.", "r²SCAN+U can choose the wrong magnetic order, or give one to a crystal that really has none."], "caution": "The crystal's structure or ground state is in some doubt; see the notes after the results.", "values": {"static_permittivity": null, "electronic_permittivity": 4.72, "ionic_permittivity": null, "refractive_index": 2.17, "principal_refractive_indices": [1.988, 2.26, 2.26], "birefringence": 0.272, "reflectance_below_the_gap": 0.137, "electronic_polarisability_Å3_per_formula_unit": 14.0, "static_permittivity_tensor": null, "electronic_permittivity_tensor": [[5.11, 0, 0], [0, 5.11, 0], [0, 0, 3.95]], "born_charges_e": [{"site": "Ta", "mean": 6.45, "tensor": [[7.72, 0, 0], [0, 7.72, 0], [0, 0, 3.91]]}, {"site": "V", "mean": 2.3, "tensor": [[2.26, 0, 0], [0, 2.26, 0], [0, 0, 2.38]]}, {"site": "O", "mean": -2.53, "tensor": [[-1.93, 0, 0.74], [0, -3.97, 0], [0.81, 0, -1.7]]}], "infrared_active_frequencies_cm-1": [214, 224, 247, 271, 429, 508, 542], "permittivity_that_each_adds": null, "other_optical_frequencies_cm-1": [-41, 239, 285, 381, 419, 524, 632, 699, 735], "highest_polar_longitudinal_frequency_cm-1": 718}, "structure": {"cell": {"a": 5.214, "c": 4.507}, "sites": [["Ta", "2c", "1/3", "2/3", 0], ["V", "1b", 0, 0, 0.5], ["O", "6k", 0.3531, 0, 0.2332]], "relaxed_in": "r²SCAN+U (U = 1 eV on V)", "starting_structure": "a calculated one from the Alexandria database"}, "ground_state": {"method": "r²SCAN+U", "program": "dft", "energy_above_hull_meV_per_atom": 88, "magnetic_order": "antiferromagnetic"}, "notes_on_the_results": {"notes": ["The static permittivity is too unsure to count as a result. A vibration at Γ is imaginary, at 41i cm⁻¹, so in r²SCAN+U the crystal would distort, unless zero-point motion or heat holds it. The ions' response holds only at a minimum. Moving the atoms along the vibration at 41i cm⁻¹ would lower the space group to P-3. As calculated, the static permittivity would be 34.4 in the plane of a and b and 8.01 along c, with a mean of 25.6.", "The lowest optical vibration's kinetic energy is 100% Ta, and the highest one's 100% O.", "The structure's symmetry forbids piezoelectricity.", "For comparison, the crystal was relaxed again and calculated wholly in PBEsol, with a U of 2.4 eV on V. Its volume there is 1.3% smaller. Its gap on the k-mesh is then 1.54 eV. That gives a mean electronic permittivity of 6.06 and no firm static one, with the lowest vibration at 33i cm⁻¹. That relaxation, and any run in PBEsol with phonons or Berry phases, count in this record's times, but not in its values.", "The remaining notes are on the crystal's structure and ground state.", "The crystal lies 88 meV per atom above another structure of this formula, a measured one (COD 1001151) in space group P4_2/mnm."]}, "run_times": {"this_property": ["r²SCAN+U finite-difference Γ-point phonons with their ground state (18 atoms, 75 k-points, spin-polarised): 2.0 min on 16 vCPUs (AMD EPYC).", "r²SCAN+U single point with Berry-phase polarisation (18 atoms, 144 k-points, spin-polarised): 17 s on 4 vCPUs (AMD EPYC).", "r²SCAN+U single point with Berry-phase polarisation, 6 runs (18 atoms, 144 k-points, spin-polarised): 19 to 36 s each on 16 vCPUs, summing to 2.9 min.", "HSE06 single point (18 atoms, 32 k-points, spin-polarised): 30 s on 16 vCPUs (AMD EPYC).", "HSE06 DFPT permittivity and Born charges with their ground state (18 atoms, 32 k-points, further k-points of its own for the field's response, spin-polarised): 3.4 min on 32 vCPUs (AMD EPYC).", "PBEsol+U single point, 2 runs (18 atoms, spin-polarised): 6 s (48 k-points) and 24 s (245 k-points) on 4 vCPUs (AMD EPYC).", "PBEsol+U relaxation (18 atoms, 48 k-points, spin-polarised, 6 steps): 16 s on 4 vCPUs (Intel Xeon).", "PBEsol+U single point with band energies, 2 runs (18 atoms, 245 k-points, spin-polarised): 14 s (bands at 53 k-points) and 25 s (bands at 43 k-points) on 16 vCPUs.", "PBEsol+U DFPT Γ-point phonons, permittivity and Born charges with their ground state (18 atoms, 75 k-points, further k-points of its own for the field's response, spin-polarised): 58 s on 16 vCPUs (AMD EPYC).", "Together these used 3.7 vCPU-hours."]}}